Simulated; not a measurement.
{"formula": "Ca2PtAl", "space_group": "R3m", "property": "relaxed structure and formation energy", "method": {"name": "r²SCAN+rVV10", "program": "dft", "known_error": "On layered crystals in our tests, it missed measured formation enthalpies by 0.08 eV per atom and volumes by 1.9% on average. Its competing phases and elements may have used any of our builds. Put on one zero, their energies agreed within 0.13 meV per atom in nine of ten, but about one magnetic run in fifty ended in another state."}, "notes": ["A learned potential took the relaxation's first steps, and DFT finished it. No distortion of lower symmetry was looked for, except any that an order of spins or orbitals brings, so the crystal may be unstable against one.", "The values with spin–orbit coupling rest on a further run, with no atom moved. All the others leave it out.", "The hull is built from a list of measured and predicted phases of these elements, in the same method. Most of those were relaxed by a learned potential and then loosely by DFT, which in a few left the potential's cell as it was.", "In our tests the cohesive energies of 22 transition metals missed by 0.4 eV per atom on average, and a compound carries its elements' errors in proportion.", "The states at the Fermi level are averaged over about 0.1 eV.", "A label such as Ca1 counts that element's sites, in the structure's order.", "The formation energy is relative to fcc Ca, fcc Pt and fcc Al.", "Our list of phases has no other structure of this formula, so none was compared."], "structure": {"cell": {"a": 4.28, "c": 21.902}, "sites": [["Ca", "3a", 0, 0, 0], ["Ca", "3a", 0, 0, 0.1763], ["Pt", "3a", 0, 0, 0.421], ["Al", "3a", 0, 0, 0.7551]], "relaxed_in": "r²SCAN+rVV10", "before_relaxation": {"source": "a calculated one from the Alexandria database", "space_group": "R3m", "cell": {"a": 4.323, "c": 21.696}, "sites": [["Ca", "3a", 0, 0, 0], ["Ca", "3a", 0, 0, 0.1769], ["Pt", "3a", 0, 0, 0.4213], ["Al", "3a", 0, 0, 0.7555]]}}, "values": {"formation_energy_eV_per_atom": -0.692, "energy_above_hull_meV_per_atom": 79, "cohesive_energy_eV_per_atom": 4.27, "band_gap_eV": 0.0, "states_at_fermi_level_per_eV_per_atom": 0.66, "unenhanced_sommerfeld_coefficient_mJ_per_K2_per_mol_of_atoms": 1.56, "density_g_per_cm3": 4.33, "volume_Å3_per_atom": 28.96, "magnetic_order": "none", "formation_energy_with_spin_orbit_eV_per_atom": -0.682, "band_gap_with_spin_orbit_eV": 0.0, "states_at_fermi_level_with_spin_orbit_per_eV_per_atom": 0.7, "dimensions_of_bonding": 2, "is_polar": true, "nearest_neighbours_Å": {"Pt–Al": 2.47, "Ca–Al": 3.13, "Ca–Pt": 3.13}, "neighbours": {"Ca1": "3 Pt at 3.13 Å and 3 Al at 3.14 Å", "Ca2": "3 Al at 3.13 Å and 3 Pt at 3.14 Å", "Pt": "3 Al at 2.47 Å and 6 Ca (3 at 3.13 and 3 at 3.14 Å)", "Al": "3 Pt at 2.47 Å and 6 Ca (3 at 3.13 and 3 at 3.14 Å)"}, "shortest_distances_of_other_pairs_Å": {"Ca–Ca": 3.86}, "lowest_mixture_of_other_formulas": [{"formula": "Ca5Pt2", "space_group": "C2/c", "share_of_atoms": 0.438, "formation_energy_eV_per_atom": -0.699, "structure_is_from": "the Materials Project"}, {"formula": "Ca2PtAl3", "space_group": "P6_3/mmc", "share_of_atoms": 0.375, "formation_energy_eV_per_atom": -0.737, "structure_is_from": "Alexandria"}, {"formula": "CaPtAl", "space_group": "Pnma", "share_of_atoms": 0.188, "formation_energy_eV_per_atom": -1.005, "structure_is_from": "the Materials Project"}], "energy_above_that_mixture_meV_per_atom": 79}, "notes_on_the_results": {"notes": ["The strongest bonds, judged by their lengths, form layers, and the shortest contact between those is Ca–Ca at 4.23 Å.", "No lower state came from starting with parallel or opposed spins."]}, "run_times": {"relaxation_and_ground_state": ["The learned potential PET-MAD, first guess at the structure, which DFT may not use (4 atoms): 12 s on 4 vCPUs (AMD EPYC).", "r²SCAN+rVV10 single point, 7 runs: from 5 s (4 atoms, 256 k-points, light settings) to 39 s (8 atoms, 128 k-points, spin-polarised, light settings) on 4 vCPUs (AMD EPYC), summing to 2.3 min.", "r²SCAN+rVV10 single point, 2 runs (8 atoms, 128 k-points, spin-polarised, light settings): 19 to 20 s each on 16 vCPUs (AMD EPYC).", "r²SCAN+rVV10 relaxation (4 atoms, 392 k-points, 6 steps): 23 s on 4 vCPUs (AMD EPYC).", "r²SCAN+rVV10 relaxation (4 atoms, 2,048 k-points, 5 steps): 17 s on 16 vCPUs (AMD EPYC).", "r²SCAN+rVV10 single point with band energies (4 atoms, 400 k-points, bands at 229 k-points): 13 s on 4 vCPUs (AMD EPYC).", "r²SCAN+rVV10 single point with density of states (4 atoms, 1,323 k-points): 19 s on 4 vCPUs (AMD EPYC).", "r²SCAN+rVV10+SOC single point with density of states (4 atoms, 1,323 k-points): 19 s on 16 vCPUs (AMD EPYC).", "Together these used 34 vCPU-minutes."]}}